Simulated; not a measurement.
{"step": "COOH* → CO2* + H*", "face": "β-Mo₂N(001)", "about": "Part of a network of reactions for the thermal atomic layer deposition of Mo2N on itself. The slab was cut from the crystal at rev-vdW-DF2's lattice (a = 4.244, c = 7.987 Å), and is 10.3 Å thick, with its lowest 67% of atoms held and Mo and N outermost. In rev-vdW-DF2 it had the lowest surface energy of 12 endings with the film's own formula, of 8 low-index faces that aren't polar, each in its smallest cell. In rev-vdW-DF2's tests of this slab with Cl, CO and an adatom, a finer k-mesh than the energies' moved an energy of adsorption by up to 0.03 eV (1.3%), a wider cell (where the site was the same) by 0.01 eV (0.4%), and more held layers by 0.01 eV (0.6%), where the percentages are of those energies' mean size. In rev-vdW-DF2 3.5% of the bulk crystal's phonon modes are imaginary, down to 125i cm⁻¹, so it may distort, though this slab didn't. By that functional's static energies this ending would take up more N wherever the film is stable, so a lone fragment here binds to a face that would probably be partly covered. Vibrations are taken on a rigid slab, so by the reduced mass the stretch of a bond to one of its N, other than H's, can be a quarter or more too low. The film is taken to be this form of the crystal, though it may grow in another, or be amorphous.", "method": "Plane-wave PAW DFT in our DFT code. rev-vdW-DF2 made the structures and vibrations, from starts that learned potentials proposed, and r²SCAN+rVV10, optB88-vdW and RPBE are single points on those structures. optB88-vdW is close kin to rev-vdW-DF2, so their agreement shows little, and RPBE has no dispersion, so it binds large fragments too weakly. A star marks what is adsorbed. Each fragment is alone in its cell on a clean face, where a film that grows is crowded and rough. Energies are electronic, with no zero-point energy unless they say so. The slab is Mo72N36, with its lowest 72 atoms held, in a cell of 1.08 nm² by 25 Å, with a dipole correction. Its k-mesh is 2×2 shifted for structures and 3×3 shifted for energies, which are extrapolated from a Gaussian smearing of 0.2 eV. Each energy had a search for lower electronic states. rev-vdW-DF2's also tested for a magnet, and the other methods have spin only where it found one. Wavenumbers are with the slab held still, so by the reduced mass the stretch of a bond to one of its atoms is too low, by up to about half where that atom is much the lighter. Reactants and products are each at their lowest found, and apart, from runs that aren't among those timed here. Atoms count as bonded within 1.22 times the sum of their covalent radii plus 0.1 Å, and hollows of different stacking aren't told apart.", "search": "The learned potential PET-MAD began 18 scans and 40 guesses with the bonds half made, and refined the lowest, which it also tried at 24 other places. Another learned potential climbed from 32 copies of the lowest tops. DFT tried 3 of the lowest paths, and a lower one may exist. Moves between sites and conformers are taken to be faster than the step. One calculator jumped between all these structures, which is the likely cause of any warning on its trajectory's energy.", "known_errors": ["Against 15 barriers of small molecules on Ru, Rh, Ir and NiAl, derived from measurements (three are those of functionals that match molecular beams, one of them RPBE), the mean absolute error was 0.41 eV (46% of the mean size) in rev-vdW-DF2, 0.50 (55%) in r²SCAN+rVV10, 0.35 (39%) in optB88-vdW and 0.16 (18%) in RPBE. On average rev-vdW-DF2 put the 7 from the gas 0.56 eV (77%) too low, the 5 splittings on the surface 0.29 eV (31%) too low and the 3 recombinations 0.28 eV (22%) too high. In rev-vdW-DF2, 29 differences between them of over 0.2 eV (0.87 on average) were 58% off, and 86% had the right sign. So rev-vdW-DF2 missed our pass mark (0.2 eV and 25%, with differences under 50% off and 85% right in sign). RPBE met it. Trends between faces are barely tested. No measured case had a halogen, a precursor or a large ligand, or was on Mo or a silicide.", "A random 162 steps were searched again on PET-MAD alone, about three times as hard and from another seed. In rev-vdW-DF2 its top was over 0.1 eV lower (about 14% of a typical barrier) in 24, and that much higher in 11. Only 10 of the lower ones were converged saddles that lead to the products, and those were at most 0.5 eV lower.", "As a test of the program alone, VASP made r²SCAN+rVV10 single points on the same structures for 1099 steps of smaller fragments without spin. Its barriers differed from our DFT code's by a mean 0.004 eV (0.6% of their mean size), and by at most 0.03."], "outcome": "The top is a saddle that was converged on DFT's forces, with a negative curvature along its mode. DFT relaxations from its two sides gave the structures before and after it. Those could stop at 0.05 eV/Å, so either may be a shelf and no true minimum.", "top_above_the_reactants_eV": {"rev-vdW-DF2": 0.82, "r²SCAN+rVV10": 0.88, "optB88-vdW": 0.89, "RPBE": 0.94, "range": "0.12 eV, 14% of their mean size (0.07 eV without RPBE)"}, "reaction_energy_eV": {"rev-vdW-DF2": -0.79, "r²SCAN+rVV10": -0.8, "optB88-vdW": -0.75, "RPBE": -0.7, "range": "0.10 eV, 13% of their mean size (0.05 eV without RPBE)", "signs": "agree"}, "rates": {"about": "By transition-state theory, at kT/h over the highest in free energy of the top and the two sides, with no tunnelling, diffusion or count of equivalent paths. Where two fragments meet, a constant is per site, and is to be multiplied by both coverages. The adsorbate's atoms vibrate harmonically on a rigid slab, with imaginary modes and those under 50 cm⁻¹ raised to that, which understates the entropy of what is loosely bound.", "°C": [200, 300, 400], "forward": {"rev-vdW-DF2_zero_point_change_to_the_top_eV": -0.13, "rev-vdW-DF2_prefactor_over_the_top_at_300_°C_per_s": "2.6e+12", "log10_rate_constant_per_s": {"rev-vdW-DF2": [5.0, 6.3, 7.3], "r²SCAN+rVV10": [4.4, 5.8, 6.8], "optB88-vdW": [4.3, 5.7, 6.7], "RPBE": [3.8, 5.3, 6.4], "range": [1.2, 1.0, 0.9], "range_without_RPBE": [0.7, 0.6, 0.6]}}, "backward": {"rev-vdW-DF2_zero_point_change_to_the_top_eV": 0.04, "rev-vdW-DF2_prefactor_over_the_top_at_300_°C_per_s": "3.6e+12", "log10_rate_constant_per_s": {"rev-vdW-DF2": [-5.0, -1.9, 0.2], "r²SCAN+rVV10": [-5.8, -2.6, -0.3], "optB88-vdW": [-5.3, -2.2, 0.0], "RPBE": [-5.3, -2.2, 0.0], "range": [0.8, 0.7, 0.5], "range_without_RPBE": [0.8, 0.7, 0.5]}}}, "in_rev-vdW-DF2": {"apart": {"COOH*": "O to 1 Mo (×2); C to 2 Mo", "H*": "H to 4 Mo", "CO2*": "O to 1 Mo (×2); C to 3 Mo"}, "along_the_path": {"before": {"eV_against_the_top_on_the_structures_mesh": -0.76, "parting_O3–H4_Å": 0.98, "bonded": "O to 2 Mo; C to 2 Mo; O to 1 Mo"}, "top": {"eV_against_the_top_on_the_structures_mesh": 0.0, "parting_O3–H4_Å": 1.31, "bonded": "O to 2 Mo; C to 2 Mo; O to 1 Mo; H to 1 N"}, "after": {"eV_against_the_top_on_the_structures_mesh": -0.58, "parting_O3–H4_Å": 2.26, "bonded": "O to 2 Mo; C to 2 Mo; O to 1 Mo; H to 1 N"}}, "at_the_top": {"bonds_to_the_slab_Å": {"O1–Mo(s)": [2.22, 2.29], "C2–Mo(s)": [2.11, 2.4], "O3–Mo(s)": [2.22], "H4–N(s)": [1.29]}, "own_bonds_Å": {"O1–C2": 1.34, "C2–O3": 1.36}, "bader_charge_e": -0.91, "bader_charges_e": {"O1": -1.12, "C2": 0.77, "O3": -1.07, "H4": 0.51}, "work_function_eV": {"clean": 4.15, "with_it": 4.5}, "d_band_centre_of_the_bonded_atoms_when_clean_eV": -0.3, "largest_move_of_a_slab_atom_Å": 0.15, "wavenumbers_cm-1": "1412i 221 261 295 325 431 463 664 1039 1121 1196 1444", "structure_Å": "O1 0.00 0.00 1.35; C2 1.33 -0.14 1.17; O3 2.13 0.79 1.75; H4 3.23 0.34 1.20; Mo(s) -0.71 -1.42 -0.31; Mo(s) -0.66 1.42 -0.23; Mo(s) 2.22 1.48 -0.36; Mo(s) 2.13 -1.50 -0.23; N(s) 3.85 -0.02 0.12"}}, "run_times": ["a search for a fragment's poses with the learned potential PET-MAD (112 atoms): 2,242 s on 16 vCPUs (Intel Xeon).", "a search for a step's saddles with the learned potential PET-MAD (112 atoms): 2,938 s on 16 vCPUs (AMD EPYC).", "rev-vdW-DF2 search for a saddle and its ends in our DFT code, with the learned potential PET-MAD choosing the steps (112 atoms): 1,494 s on 16 vCPUs (AMD EPYC).", "rev-vdW-DF2 relaxation of a slab in our DFT code (108 atoms): 56 s on 16 vCPUs (AMD EPYC).", "rev-vdW-DF2 single point on a slab in our DFT code, with a search for lower electronic states, 3 runs (108 to 112 atoms): 35 to 498 s each on 16 vCPUs (AMD EPYC, Intel Xeon).", "r²SCAN+rVV10 single point on a slab in our DFT code, with a search for lower electronic states, 2 runs (108 to 112 atoms): 239 to 332 s each on 16 vCPUs (Intel Xeon).", "optB88-vdW single point on a slab in our DFT code, with a search for lower electronic states, 2 runs (108 to 112 atoms): 86 to 247 s each on 16 vCPUs (AMD EPYC, Intel Xeon).", "RPBE single point on a slab in our DFT code, with a search for lower electronic states, 2 runs (108 to 112 atoms): 154 to 180 s each on 16 vCPUs (Intel Xeon).", "searches for saddles and their ends with a learned potential, and not DFT (112 atoms): 18 s on one shared H100.", "rev-vdW-DF2 force constants of an adsorbate by finite differences in our DFT code (112 atoms): 487 s on 16 vCPUs (AMD EPYC)."]}